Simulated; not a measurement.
{"formula": "Cu3TaTeS3", "space_group": "R3m", "property": "infrared spectrum", "method": {"name": "r²SCAN, from the harmonic vibrations at Γ and the Born charges", "program": "dft", "known_error": "In our tests of r²SCAN on 200 measured infrared and Raman lines of 41 crystals, half of the frequencies were within 1.6% and nine in ten within 7%, soft ones worst, but no intensity was compared with a measurement."}, "notes": ["By symmetry, the optical modes are 5A1 + 7E, seen in both Raman and infrared spectra; and 2A2, seen in neither.", "Only a few kinds of bond are examined in naming a mode's motion, so it may also stretch others.", "The lines are at their harmonic, transverse frequencies. Stability away from Γ wasn't calculated. Intensities are areas, averaged over directions and for a mole of the formula as it's written. A relative one has the largest as 100, and is null where symmetry forbids the line. Brackets give the direction of the field that is absorbed. Only the main shares of the kinetic energy are given.", "The values leave out spin–orbit coupling.", "The remaining notes are on the crystal's structure and ground state.", "r²SCAN puts Cu's and Ag's filled d levels too high, so such a compound's gap is typically 0.6 to 1.1 eV too narrow, and can close."], "values": {"infrared_active_lines": 12, "strongest_line_cm-1": 410, "its_intensity_km_per_mol": 313, "total_intensity_km_per_mol": 413, "highest_polar_longitudinal_frequency_cm-1": 420, "lines": [{"frequency_cm-1": 79, "symmetry": "E (⊥ c)", "relative_intensity": 0, "raman_active": true, "kinetic_energy": "Cu 63%, Te 27%"}, {"frequency_cm-1": 84, "symmetry": "A2", "relative_intensity": null, "raman_active": false, "kinetic_energy": "Cu 91%"}, {"frequency_cm-1": 114, "symmetry": "E (⊥ c)", "relative_intensity": 0, "raman_active": true, "kinetic_energy": "Cu 51%, Ta 37%"}, {"frequency_cm-1": 124, "symmetry": "A1 (∥ c)", "relative_intensity": 0, "raman_active": true, "kinetic_energy": "Cu 73%, Ta 23%"}, {"frequency_cm-1": 143, "symmetry": "E (⊥ c)", "relative_intensity": 0, "raman_active": true, "kinetic_energy": "Cu 57%, Te 42%"}, {"frequency_cm-1": 147, "symmetry": "A1 (∥ c)", "relative_intensity": 0, "raman_active": true, "kinetic_energy": "Cu 58%, Te 31%"}, {"frequency_cm-1": 167, "symmetry": "E (⊥ c)", "relative_intensity": 0, "raman_active": true, "kinetic_energy": "Cu 76%"}, {"frequency_cm-1": 222, "symmetry": "A2", "relative_intensity": null, "raman_active": false, "kinetic_energy": "S 91%", "motion": "stretches Cu–S"}, {"frequency_cm-1": 229, "symmetry": "A1 (∥ c)", "relative_intensity": 3, "raman_active": true, "kinetic_energy": "Te 42%, Ta 31%, Cu 19%"}, {"frequency_cm-1": 234, "symmetry": "E (⊥ c)", "relative_intensity": 4, "raman_active": true, "kinetic_energy": "S 81%, Cu 18%", "motion": "stretches Cu–S"}, {"frequency_cm-1": 258, "symmetry": "A1 (∥ c)", "relative_intensity": 5, "raman_active": true, "kinetic_energy": "S 70%, Cu 17%", "motion": "stretches Cu–S"}, {"frequency_cm-1": 260, "symmetry": "E (⊥ c)", "relative_intensity": 2, "raman_active": true, "kinetic_energy": "S 97%", "motion": "stretches Cu–S"}, {"frequency_cm-1": 410, "symmetry": "E (⊥ c)", "relative_intensity": 100, "raman_active": true, "kinetic_energy": "S 81%, Ta 17%", "motion": "stretches Ta–S"}, {"frequency_cm-1": 417, "symmetry": "A1 (∥ c)", "relative_intensity": 18, "raman_active": true, "kinetic_energy": "S 95%", "motion": "stretches Ta–S"}]}, "structure": {"cell": {"a": 8.073, "c": 9.37}, "sites": [["Cu", "9b", 0.1631, 0.8369, 0], ["Ta", "3a", 0, 0, 0.1708], ["Te", "3a", 0, 0, 0.4526], ["S", "9b", 0.1788, 0.8212, 0.7524]], "relaxed_in": "r²SCAN", "starting_structure": "a calculated one, made by putting other elements into a structure from the Materials Project or the Crystallography Open Database and relaxing it with the learned potential PET-OMat"}, "ground_state": {"method": "r²SCAN", "program": "dft", "energy_above_hull_meV_per_atom": 0, "magnetic_order": "none"}, "notes_on_the_results": {"notes": ["The Born charges, as means over directions and each element's atoms, are 0.29 for Cu, 1.99 for Ta, −0.35 for Te and −0.83 for S. A line's dipole needn't follow from the mean Born charges, since their principal values run from −1.07 to 0.01 for Te and from −1.82 to −0.25 for S."]}, "run_times": {"this_property": ["r²SCAN DFPT Γ-point phonons, permittivity and Born charges with their ground state (8 atoms, 108 k-points, further k-points of its own for the field's response): 36 s on 16 vCPUs (AMD EPYC)."]}}